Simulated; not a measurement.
{"formula": "LaMg6Zn4", "space_group": "P-6m2", "property": "Bader charges", "method": {"name": "r²SCAN, with Bader's analysis of the density", "program": "our DFT code", "known_error": "In our tests on over 100 crystals, our DFT code's and VASP's mean charges of an element differed by 0.01 e in the median, and by about 0.3 e at most, in perchlorates, where our DFT code's match a calculation with all the electrons."}, "notes": ["Sites are numbered by element in the order of the structure's list, and are given only where an element's atoms differ by 0.05 e or more.", "A Bader charge is not an oxidation state: in a salt it's usually smaller, and in an alloy it also counts how the atoms share the space.", "Our own script averages the atoms' charges, and gives any maximum of the density on a bond between two like atoms of a non-metal or metalloid to those atoms.", "Electrons between the atoms, as in an electride, count as an atom's unless the density has a maximum there."], "structure": {"cell": {"a": 7.628, "c": 4.474}, "sites": [["La", "1a", 0, 0, 0], ["Mg", "3j", 0.5321, 0.4679, 0], ["Mg", "3k", 0.2014, 0.7986, 0.5], ["Zn", "1c", "1/3", "2/3", 0], ["Zn", "3k", 0.788, 0.212, 0.5]], "relaxed_in": "r²SCAN", "starting_structure": "a calculated one from the Alexandria database"}, "values": {"mean_charges_e": {"La": 1.25, "Mg": 1.38, "Zn": -2.38}, "charges_of_unlike_sites_e": {"Mg1": 1.4, "Mg2": 1.35, "Zn1": -3.28, "Zn2": -2.08}, "mean_basin_volumes_Å3": {"La": 28.1, "Mg": 8.1, "Zn": 37.1}}, "ground_state": {"method": "r²SCAN", "program": "our DFT code", "energy_above_hull_meV_per_atom": 13, "magnetic_order": "none"}, "run_times": {"this_property": ["Our DFT code, r²SCAN single point with Bader charges (11 atoms, 539 k-points): 44 s on 4 vCPUs (AMD EPYC)."]}}